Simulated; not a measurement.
{"formula": "CaMg12Zn5", "space_group": "Immm", "property": "plasma frequency and Fermi velocity", "method": {"name": "r²SCAN", "program": "The DFT code and BoltzTraP2 26.3.1", "known_error": "In our tests on 28 metals, its plasma frequencies missed the measured ones by 13% in the median and were mostly too high, most of all in the magnets Fe and FeSn, at 1.7 and 2.6 times the measured."}, "notes": ["BoltzTraP2 interpolated the bands from 4913 irreducible k-points. The sums over the Fermi surface are at 300 K, without spin–orbit coupling. The plasma frequency is Drude's, unscreened. All electrons are taken to have one mean free path λ, which isn't calculated. Correlations that make electrons heavier are left out."], "structure": {"cell": {"a": 8.086, "b": 9.025, "c": 10.491}, "sites": [["Ca", "2a", 0, 0, 0], ["Mg", "8l", 0, 0.3026, 0.1812], ["Mg", "8m", 0.1924, 0, 0.2641], ["Mg", "8n", 0.3174, 0.2307, 0], ["Zn", "2c", 0.5, 0.5, 0], ["Zn", "4f", 0.1607, 0.5, 0], ["Zn", "4j", 0.5, 0, 0.1183]], "relaxed_in": "r²SCAN", "starting_structure": "a calculated one from the Alexandria database"}, "values": {"plasma_frequency_eV": 4.86, "rms_fermi_velocity_1e5_m_per_s": 6.93, "resistivity_times_mean_free_path_1e-16_ohm_m2": 15.9, "lowest_plasma_frequency_eV": 4.78, "highest_plasma_frequency_eV": 4.94, "resistivity_times_mean_free_path_along_best_axis_1e-16_ohm_m2": 15.9, "resistivity_times_mean_free_path_along_worst_axis_1e-16_ohm_m2": 15.9}, "ground_state": {"method": "r²SCAN", "program": "dft", "energy_above_hull_meV_per_atom": 78, "magnetic_order": "none"}, "notes_on_the_results": {"notes": ["The plasma frequency is 4.94 eV along a, 4.85 along c and 4.78 along b, with a root mean square of 4.86. On their own k-mesh, these sums have 0.40 states per eV and atom at the Fermi level."]}, "run_times": {"this_property": ["r²SCAN single point with band energies, 13 runs (18 atoms, 5×5×5 k-mesh): from 12 s (bands at 38 k-points) to 97 s (bands at 1,728 k-points) on 16 vCPUs (AMD EPYC), summing to 8.0 min.", "BoltzTraP2, band interpolation and Boltzmann transport, 5 runs (18 atoms, 7 bands): from 5 s (38 irreducible k-points) to 24 s (1,728 irreducible k-points) on 4 vCPUs (AMD EPYC), summing to 58 s.", "BoltzTraP2, band interpolation and Boltzmann transport (18 atoms, 7 bands, 4,913 irreducible k-points): 2.0 min on 32 vCPUs (AMD EPYC).", "Together these used 3.3 vCPU-hours."]}}